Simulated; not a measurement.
{"formula": "AgZn2AlO4", "space_group": "I-42m", "property": "Pockels effect", "method": {"name": "r²SCAN perturbation theory for χ⁽²⁾, the Raman tensors, the Born charges and the vibrations at Γ, in a clamped cell at 0 K and at low optical frequency", "program": "The DFT code, with our own scripts for combining those by Veithen, Gonze and Ghosez's formula", "known_error": "In our tests on three crystals whose gaps in r²SCAN are under 1.5 eV, CdSe's r was 0.9 times the measured one, GaAs's 1.4 times, and CuCl's had the wrong sign."}, "notes": ["r is in Voigt's notation, with x, y and z along a, b and c. Symmetry gives the entries that aren't listed, and all change sign in the inverted crystal.", "Each largest value is over all polarisations of the light and directions of the field. The field's sense, which isn't given, is the one that makes r positive, and its parts' signs follow that.", "A field E changes the refractive index n by −n³rE/2.", "A direction in square brackets is a lattice vector's.", "r²SCAN can make the gap of an oxide of Zn far too narrow and the electrons' response too large, as in our tests it made ZnO's d₃₃ three times what Zu et al. (arXiv:2304.14532) measured.", "The remaining notes are on the crystal's structure and ground state.", "r²SCAN puts Cu's and Ag's filled d levels too high, so such a compound's gap is typically 0.8 to 1.5 eV too narrow, and can close."], "values": {"largest_r_pm_per_V": 6.47, "largest_n3r_pm_per_V": 55.5, "largest_n3r_over_the_permittivity_along_the_field_pm_per_V": 6.07, "of_the_largest_r": {"light_polarised": "at θ = 64° from z and φ = 45° from x", "field": "along [111]", "electrons_part_pm_per_V": 5.55, "ions_part_pm_per_V": 0.92, "clamped_permittivity_along_the_field": 9.29, "vibrations_that_give_most": [{"frequency_cm-1": 80, "part_pm_per_V": 0.54, "kinetic_energy": "66% on Ag and 18% on Zn"}, {"frequency_cm-1": 423, "part_pm_per_V": 0.17, "kinetic_energy": "64% on O and 33% on Al"}, {"frequency_cm-1": 264, "part_pm_per_V": 0.11, "kinetic_energy": "49% on O, 40% on Zn and 11% on Al"}]}, "of_the_largest_n3r_over_the_permittivity": {"light_polarised": "at θ = 58° from z and φ = 45° from x", "field": "at θ = 53° from z and φ = 45° from x", "refractive_index": 2.043, "r_pm_per_V": 6.37, "electrons_part_pm_per_V": 5.73, "ions_part_pm_per_V": 0.64, "clamped_permittivity_along_the_field": 8.95, "vibrations_that_give_most": [{"frequency_cm-1": 80, "part_pm_per_V": 0.37, "kinetic_energy": "66% on Ag and 18% on Zn"}, {"frequency_cm-1": 423, "part_pm_per_V": 0.12, "kinetic_energy": "64% on O and 33% on Al"}]}, "r_pm_per_V": {"r63": -6.29, "r41": -5.09}, "electrons_parts_pm_per_V": {"r63": -4.87, "r41": -5.05}, "ions_parts_pm_per_V": {"r63": -1.42, "r41": -0.04}, "refractive_indices_for_light_polarised": {"across c": 2.054, "along c": 2.015}}, "structure": {"cell": {"a": 4.816, "c": 8.355}, "sites": [["Ag", "2a", 0, 0, 0], ["Zn", "4d", 0, 0.5, 0.25], ["Al", "2b", 0, 0, 0.5], ["O", "8i", 0.2025, 0.2025, 0.3679]], "relaxed_in": "r²SCAN", "starting_structure": "a calculated one from the Alexandria database"}, "ground_state": {"method": "r²SCAN", "program": "dft", "energy_above_hull_meV_per_atom": 91, "magnetic_order": "none"}, "notes_on_the_results": {"notes": ["The electrons' response keeps r²SCAN's own gap, which is about 0.8 eV on its k-mesh, though a mesh can miss the band edges. The cell is clamped, as above its acoustic resonances, so the part that a piezoelectric strain adds is left out.", "The product n³r is largest for about the same light and field as r."]}, "run_times": {"this_property": ["r²SCAN DFPT Raman tensors and χ⁽²⁾ with their ground state (8 atoms, 5×5×5 k-mesh, 9×9×9 k-mesh for the density and further k-points of its own for the field's response): 1.8 min on 16 vCPUs (AMD EPYC).", "r²SCAN DFPT Γ-point phonons, permittivity and Born charges with their ground state (8 atoms, 245 k-points, further k-points of its own for the field's response): 37 s on 16 vCPUs (AMD EPYC).", "Together these used 39 vCPU-minutes."]}}